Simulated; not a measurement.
{"formula": "Ba3PtAu2", "space_group": "Cmmm", "property": "Bader charges", "method": {"name": "r²SCAN, with Bader's analysis of the density", "program": "our DFT code", "known_error": "In our tests on over 100 crystals, our DFT code's and VASP's mean charges of an element differed by 0.01 e in the median, and by about 0.3 e at most, in perchlorates, where our DFT code's match a calculation with all the electrons."}, "notes": ["Sites are numbered by element in the order of the structure's list, and are given only where an element's atoms differ by 0.05 e or more.", "A Bader charge is not an oxidation state: in a salt it's usually smaller, and in an alloy it also counts how the atoms share the space.", "Our own script averages the atoms' charges, and gives any maximum of the density on a bond between two like atoms of a non-metal or metalloid to those atoms.", "Electrons between the atoms, as in an electride, count as an atom's unless the density has a maximum there.", "The values leave out spin–orbit coupling."], "structure": {"cell": {"a": 5.558, "b": 16.636, "c": 7.862}, "sites": [["Ba", "4k", 0, 0, 0.2442], ["Ba", "8n", 0, 0.3294, 0.2381], ["Pt", "4i", 0, 0.1621, 0], ["Au", "2b", 0.5, 0, 0], ["Au", "2c", 0.5, 0, 0.5], ["Au", "4j", 0, 0.1662, 0.5]], "relaxed_in": "r²SCAN", "starting_structure": "a calculated one from the Alexandria database"}, "values": {"mean_charges_e": {"Ba": 1.24, "Pt": -1.46, "Au": -1.13}, "charges_of_unlike_sites_e": {"Au1": -1.08, "Au2": -1.16, "Au3": -1.13}, "mean_basin_volumes_Å3": {"Ba": 26.2, "Pt": 34.1, "Au": 34.5}}, "ground_state": {"method": "r²SCAN", "program": "our DFT code", "energy_above_hull_meV_per_atom": 33, "magnetic_order": "none"}, "run_times": {"this_property": ["Our DFT code, r²SCAN single point with Bader charges (12 atoms, 300 k-points): 20 s on 16 vCPUs (Intel Xeon)."]}}